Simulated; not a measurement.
{"step": "Ti(CH3)Cl* → TiCl* + CH3*", "face": "Al₃Ti(110)", "about": "Part of a network of reactions for the thermal atomic layer deposition of Al3Ti on itself. The slab was cut from the crystal at rev-vdW-DF2's lattice (a = 3.833, c = 8.610 Å), and is 8.1 Å thick, with its lowest 57% of atoms held and Al outermost. In rev-vdW-DF2 it had the lowest surface energy of 23 endings of 9 low-index faces that aren't polar, each in its smallest cell, at chemical potentials midway between those of the film's equilibria with its two neighbouring solids. In rev-vdW-DF2's tests of this slab with Cl, CO and an adatom, a finer k-mesh than the energies' moved an energy of adsorption by up to 0.03 eV (1.9%), a wider cell (where the site was the same) by 0.007 eV (0.5%), and more held layers by 0.07 eV (4.5%), where the percentages are of those energies' mean size.", "method": "Plane-wave PAW DFT in our DFT code. rev-vdW-DF2 made the structures and vibrations, from starts that learned potentials proposed, and r²SCAN+rVV10, optB88-vdW and RPBE are single points on those structures. optB88-vdW is close kin to rev-vdW-DF2, so their agreement shows little, and RPBE has no dispersion, so it binds large fragments too weakly. A star marks what is adsorbed. Each fragment is alone in its cell on a clean face, where a film that grows is crowded and rough. Energies are electronic, with no zero-point energy unless they say so. The slab is Al66Ti18, with its lowest 48 atoms held, in a cell of 1.40 nm² by 25 Å, with a dipole correction. Its k-mesh is 2×2 shifted for structures and 3×3 shifted for energies, which are extrapolated from a Gaussian smearing of 0.2 eV. Each energy had a search for lower electronic states. rev-vdW-DF2's also tested for a magnet, and the other methods have spin only where it found one. Wavenumbers are with the slab held still, so by the reduced mass the stretch of a bond to one of its atoms is too low, by up to about half where that atom is much the lighter. Reactants and products are each at their lowest found, and apart, from runs that aren't among those timed here. Atoms count as bonded within 1.22 times the sum of their covalent radii plus 0.1 Å, and hollows of different stacking aren't told apart.", "search": "The learned potential PET-MAD began 18 scans and 40 guesses with the bonds half made, and refined the lowest, which it also tried at 24 other places. Another learned potential climbed from 32 copies of the lowest tops. DFT tried 4 of the lowest paths, and a lower one may exist. Moves between sites and conformers are taken to be faster than the step. One calculator jumped between all these structures, which is the likely cause of any warning on its trajectory's energy.", "known_errors": ["Against 15 barriers of small molecules on Ru, Rh, Ir and NiAl, derived from measurements (three are those of functionals that match molecular beams, one of them RPBE), the mean absolute error was 0.41 eV (46% of the mean size) in rev-vdW-DF2, 0.50 (55%) in r²SCAN+rVV10, 0.35 (39%) in optB88-vdW and 0.16 (18%) in RPBE. On average rev-vdW-DF2 put the 7 from the gas 0.56 eV (77%) too low, the 5 splittings on the surface 0.29 eV (31%) too low and the 3 recombinations 0.28 eV (22%) too high. In rev-vdW-DF2, 29 differences between them of over 0.2 eV (0.87 on average) were 58% off, and 86% had the right sign. So rev-vdW-DF2 missed our pass mark (0.2 eV and 25%, with differences under 50% off and 85% right in sign). RPBE met it. Trends between faces are barely tested. No measured case had a halogen, a precursor or a large ligand, or was on Mo or a silicide.", "In all 26 whole reactions that were checked against tabulated enthalpies (of metal halides, carbonyls and RuO₄), all four methods put the way from the gaseous precursor to the film too far uphill, by a mean 1.6 to 1.9 eV a molecule (47% to 57% of the mean size). Their spread doesn't show this error, and how it's shared among the steps is unknown.", "A random 162 steps were searched again on PET-MAD alone, about three times as hard and from another seed. In rev-vdW-DF2 its top was over 0.1 eV lower (about 14% of a typical barrier) in 24, and that much higher in 11. Only 10 of the lower ones were converged saddles that lead to the products, and those were at most 0.5 eV lower.", "As a test of the program alone, VASP made r²SCAN+rVV10 single points on the same structures for 1099 steps of smaller fragments without spin. Its barriers differed from our DFT code's by a mean 0.004 eV (0.6% of their mean size), and by at most 0.03."], "outcome": "The top is a saddle that was converged on DFT's forces, with a negative curvature along its mode. DFT relaxations from its two sides gave the structures before and after it. Those could stop at 0.05 eV/Å, so either may be a shelf and no true minimum.", "top_above_the_reactants_eV": {"rev-vdW-DF2": 0.89, "r²SCAN+rVV10": 0.8, "optB88-vdW": 0.84, "RPBE": 0.62, "range": "0.27 eV, 34% of their mean size (0.09 eV without RPBE)"}, "reaction_energy_eV": {"rev-vdW-DF2": 0.56, "r²SCAN+rVV10": 0.43, "optB88-vdW": 0.51, "RPBE": 0.2, "range": "0.36 eV, 85% of their mean size (0.13 eV without RPBE)", "signs": "agree"}, "rates": {"about": "By transition-state theory, at kT/h over the highest in free energy of the top and the two sides, with no tunnelling, diffusion or count of equivalent paths. Where two fragments meet, a constant is per site, and is to be multiplied by both coverages. The adsorbate's atoms vibrate harmonically on a rigid slab, with imaginary modes and those under 50 cm⁻¹ raised to that, which understates the entropy of what is loosely bound.", "°C": [200, 300, 400], "forward": {"rev-vdW-DF2_zero_point_change_to_the_top_eV": 0.0, "rev-vdW-DF2_prefactor_over_the_top_at_300_°C_per_s": "4.0e+13", "log10_rate_constant_per_s": {"rev-vdW-DF2": [4.0, 5.8, 6.9], "r²SCAN+rVV10": [5.0, 6.6, 7.6], "optB88-vdW": [4.6, 6.2, 7.3], "RPBE": [7.0, 8.2, 9.0], "range": [3.0, 2.4, 2.1], "range_without_RPBE": [1.0, 0.8, 0.7]}}, "backward": {"rev-vdW-DF2_zero_point_change_to_the_top_eV": 0.0, "rev-vdW-DF2_prefactor_over_the_top_at_300_°C_per_s": "1.4e+12", "log10_rate_constant_per_s": {"rev-vdW-DF2": [8.6, 9.2, 9.7], "r²SCAN+rVV10": [8.2, 8.9, 9.4], "optB88-vdW": [8.7, 9.3, 9.7], "RPBE": [7.8, 8.5, 9.1], "range": [0.9, 0.8, 0.6], "range_without_RPBE": [0.5, 0.4, 0.3]}}}, "in_rev-vdW-DF2": {"apart": {"Ti(CH3)Cl*": "Ti to 4 Al and 1 Ti; C to 1 Al; Cl to 1 Al", "TiCl*": "Ti to 5 Al", "CH3*": "C to 1 Al"}, "along_the_path": {"before": {"eV_against_the_top_on_the_structures_mesh": -0.88, "parting_Ti1–C2_Å": 2.14, "bonded": "Ti to 4 Al and 1 Ti; C to 1 Al; Cl to 1 Al"}, "top": {"eV_against_the_top_on_the_structures_mesh": 0.0, "parting_Ti1–C2_Å": 3.72, "bonded": "Ti to 3 Al and 1 Ti; C to 1 Al"}, "after": {"eV_against_the_top_on_the_structures_mesh": -0.38, "parting_Ti1–C2_Å": 4.72, "bonded": "Ti to 5 Al; C to 1 Al"}}, "at_the_top": {"bonds_to_the_slab_Å": {"Ti1–Al(s)": [2.61, 2.63, 2.84], "Ti1–Ti(s)": [2.77], "C2–Al(s)": [2.01]}, "own_bonds_Å": {"C2–H3": 1.1, "C2–H4": 1.1, "C2–H5": 1.1, "Ti1–Cl6": 2.24}, "bader_charge_e": -0.37, "bader_charges_e": {"Ti1": 0.95, "C2": -0.7, "H3": -0.01, "H4": -0.0, "H5": 0.01, "Cl6": -0.63}, "work_function_eV": {"clean": 4.3, "with_it": 4.8}, "d_band_centre_of_the_bonded_atoms_when_clean_eV": 1.23, "moment_of_the_cell_μB": 0.97, "largest_move_of_a_slab_atom_Å": 0.34, "wavenumbers_cm-1": "22i 23 38 68 80 127 145 198 419 452 604 627 1150 1386 1396 2918 2993 3012", "structure_Å": "Ti1 0.00 0.00 1.21; C2 2.74 2.26 2.32; H3 3.44 1.49 2.68; H4 3.18 3.25 2.54; H5 1.80 2.17 2.88; Cl6 -0.14 -0.10 3.44; Ti(s) 1.17 0.03 -1.30; Al(s) -1.52 0.01 -1.19; Al(s) -0.23 -2.30 0.00; Al(s) -0.24 2.30 -0.05; Al(s) 2.50 2.10 0.33"}}, "run_times": ["a search for a fragment's poses with the learned potential PET-MAD (90 atoms): 484 s on 16 vCPUs (AMD EPYC).", "a search for a step's saddles with the learned potential PET-MAD (90 atoms): 1,159 s on 16 vCPUs (Intel Xeon).", "rev-vdW-DF2 search for a saddle and its ends in our DFT code, with the learned potential PET-MAD choosing the steps, 2 runs (90 atoms): 764 to 1,272 s each on 16 vCPUs (AMD EPYC).", "rev-vdW-DF2 relaxation of a slab in our DFT code (84 atoms): 22 s on 16 vCPUs (AMD EPYC).", "rev-vdW-DF2 single point on a slab in our DFT code, with a search for lower electronic states, 3 runs (84 to 90 atoms): 16 to 303 s each on 16 vCPUs (AMD EPYC, Intel Xeon).", "r²SCAN+rVV10 single point on a slab in our DFT code, with a search for lower electronic states, 2 runs (84 to 90 atoms): 87 to 1,069 s each on 16 vCPUs (AMD EPYC).", "optB88-vdW single point on a slab in our DFT code, with a search for lower electronic states, 2 runs (84 to 90 atoms): 23 to 974 s each on 16 vCPUs (AMD EPYC, Intel Xeon).", "RPBE single point on a slab in our DFT code, with a search for lower electronic states, 2 runs (84 to 90 atoms): 21 to 130 s each on 16 vCPUs (AMD EPYC).", "searches for saddles and their ends with a learned potential, and not DFT (90 atoms): 12 s on one shared H100.", "rev-vdW-DF2 force constants of an adsorbate by finite differences in our DFT code (90 atoms): 624 s on 16 vCPUs (AMD EPYC)."]}